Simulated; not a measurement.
{"formula": "Na2WO4", "space_group": "Fd-3m", "property": "relaxed structure and ground state", "method": {"name": "SCAN", "program": "VASP 6.6.1", "in_general": "The crystal is relaxed with density functional theory in VASP, a plane-wave PAW code, using SCAN, a meta-GGA functional, with spin. DFT starts from a learned potential's guess (PET-MAD or PET-OMat) where that lies near the starting structure, and from the starting structure too where the guess goes far. A few collinear magnetic orders are tried wherever a moment survives, and the relaxation keeps the starting symmetry unless such an order lowers it. All this is at 0 K, for perfectly ordered crystals, without zero-point energy, spin–orbit coupling, a Hubbard U or long-range dispersion forces. VASP gives the energies, forces and stresses, and our own optimiser moves the atoms and the cell, with the stress corrected for the finite cutoff."}, "structure": {"origin_choice": 2, "cell": {"a": 9.029}, "sites": [["Na", "16c", 0, 0, 0], ["W", "8b", 0.375, 0.375, 0.375], ["O", "32e", 0.2612, 0.2612, 0.2612]], "relaxed_in": "SCAN", "starting_structure": "a measured one from the Crystallography Open Database", "before_relaxation": {"space_group": "Fd-3m", "origin_choice": 2, "cell": {"a": 9.13}, "sites": [["Na", "16c", 0, 0, 0], ["W", "8b", 0.375, 0.375, 0.375], ["O", "32e", 0.2622, 0.2622, 0.2622]]}}, "values": {"volume_Å3_per_atom": 13.14, "density_g_per_cm3": 5.3, "formation_energy_eV_per_atom": -2.349, "band_gap_eV": 5.77, "least_direct_gap_eV": 5.79, "magnetic_order": "none"}, "measured": ["Measured at 298 K: a = 9.130 Å (Fortes, Acta Crystallographica E, 2015; COD 2240656). The relaxed volume is 3.3% smaller. In the measured cell, the relaxed fractional coordinates put every atom within 0.02 Å of its measured place."], "notes_on_the_results": {"notes": ["Relaxed Na₂WO₄: space group Fd-3m, 14 atoms in the primitive cell, 13.14 Å³ per atom, 5.30 g/cm³", "Neighbours: Na has 6 O at 2.36 Å [NaO₆ octahedron, angles 85 to 95°]. W has 4 O at 1.78 Å [WO₄ tetrahedron]. O has 1 W at 1.78 Å and 3 Na at 2.36 Å. The shortest Na–Na distance is 3.19 Å, Na–W 3.74 Å and W–W 3.91 Å.", "Formation energy: −2.349 eV per atom, from bcc Na (space group Im-3m), bcc W (space group Im-3m) and O₂ molecules.", "Magnetism: no moments survive from a start with parallel spins.", "Band gap (SCAN): 5.77 eV, indirect, from Γ to a point near k = (0.61, 0, 0). The least direct gap is 5.79 eV, at Γ. Here k is in the reciprocal axes of the conventional cell."]}, "run_times": {"this_calculation": ["VASP, SCAN single point, 2 runs (14 atoms): 1.8 min (5×5×5 k-mesh) and 2.8 min (3×3×3 k-mesh, spin-polarised, light settings) on 4 vCPUs (Intel Xeon).", "The learned potential PET-OMat, finite-difference Hessian to precondition DFT's relaxation (14 atoms): 9 s on 4 vCPUs (AMD EPYC).", "VASP, SCAN relaxation (14 atoms, 3×3×3 k-mesh, 3 steps): 4.6 min on 4 vCPUs (Intel Xeon).", "VASP, SCAN single point with band energies (14 atoms, 4×4×4 k-mesh, bands at 41 k-points): 6.2 min on 4 vCPUs (Intel Xeon).", "Together these used 62 vCPU-minutes."]}}